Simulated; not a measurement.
{"formula": "Bi2MgMnO6", "space_group": "P2_1/c", "property": "altermagnetism and spin splitting", "method": {"name": "r²SCAN+U (U = 1.7 eV on Mn)", "program": "dft", "known_error": "Its classing of a given order agreed with a second analysis for all 137 antiferromagnets in our tests, and r²SCAN overstated the largest splitting by 40% in the one metal that we set against photoemission (Yang et al., arXiv:2405.12575)."}, "notes": ["The remaining notes are on the crystal's structure and ground state.", "In our tests on oxides, the gap in r²SCAN with a U missed measured ones by 0.5 eV on average, and was about as often too wide as too narrow.", "r²SCAN+U can choose the wrong magnetic order, or give one to a crystal that really has none."], "structure": {"cell": {"a": 5.365, "b": 5.633, "c": 9.407, "beta": 124.82}, "sites": [["Bi", "4e", 0.2332, 0.0549, 0.7406], ["Mg", "2a", 0, 0, 0], ["Mn", "2d", 0.5, 0, 0.5], ["O", "4e", 0.1726, 0.1884, 0.4667], ["O", "4e", 0.2567, 0.7225, 0.4515], ["O", "4e", 0.3444, 0.0298, 0.2605]], "relaxed_in": "r²SCAN+U (U = 1.7 eV on Mn)", "starting_structure": "a calculated one from the Alexandria database"}, "values": {"is_altermagnet": true, "largest_spin_moment_within_a_sphere_μB": 2.6, "wave_type": "d", "mean_splitting_in_the_top_1_eV_of_filled_states_eV": 0.051, "mean_splitting_in_the_bottom_1_eV_of_empty_states_eV": 0.019, "largest_splitting_in_those_filled_states_eV": 0.237, "is_clearly_below_other_sorts_of_order": true, "best_other_order_less_best_altermagnet_meV_per_magnetic_atom": 1.2}, "ground_state": {"method": "r²SCAN+U", "program": "dft", "energy_above_hull_meV_per_atom": 18, "magnetic_order": "antiferromagnetic"}, "notes_on_the_results": {"notes": ["In the calculated order, spins are parallel out to 5.36 Å, and opposed in all of the Mn–Mn pairs at 5.48 Å and in none at 5.63 Å. The real crystal's pattern can be another.", "It is an altermagnet, of d-wave type. No translation or inversion takes one spin's atoms to the other's, but a twofold screw rotation does. So the two spins' bands are split, with a sign that changes across two surfaces through Γ. Of the orders that were searched, the best that isn't an altermagnet lies 1.2 meV per Mn higher. That compares the best order of each sort on the structure and k-points of the search's rougher runs, and so leaves out what each gains by relaxing. An order that alternates from cell to cell is no altermagnet. For each of the 7 distinct ways to double the cell, the one that is most like this order was also run, with no atom moved from this order's own relaxed structure. The lowest of those, which alternates across the (011) planes, lies 1.2 meV per Mn higher. The energy that is given for the best other order counts the lowest of the doubled cells too.", "The splittings leave out spin–orbit coupling, and are between each band and the same band of the other spin at its k-point. A mean splitting is over a mesh of 1,009 k-points that is skewed to keep off the planes where symmetry allows no splitting. The largest splitting found in the top 1 eV of the filled states is 0.24 eV, between −0.55 and −0.31 eV from the valence top, at a point near k = (0.33, 0.16, −0.63). Bands are paired in order of energy, which understates a splitting where they cross. Here k is in the reciprocal axes of the conventional cell."]}, "run_times": {"this_property": ["r²SCAN+U single point with band energies, 2 runs (20 atoms, 168 k-points, bands at 252 k-points, spin-polarised): 39 to 42 s each on 16 vCPUs (AMD EPYC).", "r²SCAN+U single point, 8 runs (spin-polarised): from 17 s (20 atoms, 96 k-points) to 31 s (40 atoms, 48 k-points) on 16 vCPUs (AMD EPYC), summing to 3.5 min.", "Together these used 77 vCPU-minutes."]}}